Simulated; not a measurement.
{"formula": "CaZnSbF", "space_group": "P4/nmm", "property": "Seebeck coefficient against doping and temperature", "of": {"carriers": "holes"}, "method": {"name": "Boltzmann equation at a constant relaxation time, on HSE06's bands with spin–orbit coupling, as our own script fitted them to its levels and r²SCAN's", "program": "The DFT code and BoltzTraP2 26.3.1", "known_error": "In our tests on 16 doped crystals with gaps under 1 eV in r²SCAN, it missed 66 measured coefficients by 20 μV/K in the median, and nine in ten by under 70. Our checks add no k-points between the lines that a note describes, so a value can occasionally be off by several times what they show, above all where many bands cross near an edge, as in a supercell."}, "notes": ["Each mass is that of one parabolic band with as many holes and the same conductivity or Seebeck coefficient. Those are of the holes alone, and count the undoped crystal's own among them.", "While one sign of carrier conducts, the coefficient depends on how the relaxation time changes with energy, and not on its length. The second set of values has scattering in proportion to the density of states, which in doped crystals missed measurements by more, nearly always falling short, and sometimes had the wrong sign.", "The highest power factor is sought among the dopings of 10¹⁷ to 10²¹ per cm³ that give the coefficient the carriers' own sign, and leave the Fermi level within 0.5 eV of the gap.", "Doping only moves the Fermi level in the static crystal's bands, which is crude at 10²¹ per cm³. Phonon drag and polarons are left out, and whether the crystal can be so doped or so heated isn't calculated.", "The remaining notes are on the crystal's structure and ground state.", "With spin–orbit coupling a gap in r²SCAN is usually too narrow, so it needn't be nearer the real one than the gap without."], "caution": "Some of these results are doubtful; see the notes after them.", "values": {"net_doping_per_cm3": [1e+18, 1e+19, 1e+20, 1e+21], "seebeck_coefficient_microvolt_per_K": {"300 K": [467, 272, 133, 56], "600 K": [620, 427, 252, 94], "900 K": [314, 488, 304, 119]}, "seebeck_coefficient_with_scattering_by_density_of_states_microvolt_per_K": {"300 K": [429, 230, 45, 66], "600 K": [512, 323, 145, 90], "900 K": [-200, 369, 223, 110]}, "seebeck_coefficient_by_axis_microvolt_per_K": {"a": {"300 K": [467, 272, 133, 56], "600 K": [620, 427, 252, 94], "900 K": [316, 488, 304, 119]}, "c": {"300 K": [null, null, null, null], "600 K": [null, null, null, null], "900 K": [null, null, null, null]}}, "conductivity_over_relaxation_time_1e18_per_ohm_m_s": {"300 K": [0.075, 0.74, 6.4, 64], "600 K": [0.066, 0.65, 6.3, 62], "900 K": [0.11, 0.64, 6.3, 61]}, "conductivity_over_relaxation_time_by_axis_1e18_per_ohm_m_s": {"a": {"300 K": [0.11, 1.1, 9.5, 95], "600 K": [0.099, 0.98, 9.5, 93], "900 K": [0.17, 0.95, 9.4, 92]}, "c": {"300 K": [null, null, null, null], "600 K": [null, null, null, null], "900 K": [null, null, null, null]}}, "undoped_seebeck_coefficient_microvolt_per_K": {"600 K": -192, "900 K": -99}, "undoped_seebeck_coefficient_with_scattering_by_density_of_states_microvolt_per_K": {"600 K": -556, "900 K": -404}, "undoped_seebeck_coefficient_by_axis_microvolt_per_K": {"a": {"600 K": -188, "900 K": -97}, "c": {"600 K": null, "900 K": null}}, "undoped_conductivity_over_relaxation_time_1e18_per_ohm_m_s": {"600 K": 0.0047, "900 K": 0.1}, "undoped_conductivity_over_relaxation_time_by_axis_1e18_per_ohm_m_s": {"a": {"600 K": 0.007, "900 K": 0.15}, "c": {"600 K": null, "900 K": null}}, "undoped_carriers_of_each_sign_per_cm3": {"600 K": 2.4e+16, "900 K": 5.7e+17}, "fermi_level_below_the_valence_band_top_eV": {"300 K": [-0.08, -0.02, 0.08, 0.23], "600 K": [-0.23, -0.11, 0.03, 0.23], "900 K": [-0.38, -0.22, -0.03, 0.22]}, "conductivity_mass_in_electron_masses": {"300 K": [0.38, 0.38, 0.44, 0.44], "600 K": [0.43, 0.43, 0.45, 0.45], "900 K": [0.45, 0.45, 0.45, 0.46]}, "seebeck_mass_in_electron_masses": {"300 K": [0.81, 0.81, 1.1, 1.9], "600 K": [1.4, 1.4, 1.6, 1.7], "900 K": [1.6, 1.6, 1.6, 1.5]}, "highest_power_factor_over_relaxation_time_1e10_W_per_m_K2_s": {"300 K": 35, "600 K": 68, "900 K": 97}, "doping_at_that_power_factor_per_cm3": {"300 K": 5e+20, "600 K": 5e+20, "900 K": 6e+20}, "seebeck_coefficient_at_that_power_factor_microvolt_per_K": {"300 K": 109, "600 K": 145, "900 K": 164}, "gap_of_these_bands_eV": 0.76}, "structure": {"origin_choice": 2, "cell": {"a": 4.162, "c": 9.204}, "sites": [["Ca", "2c", 0.25, 0.25, 0.3717], ["Zn", "2a", 0.75, 0.25, 0], ["Sb", "2c", 0.25, 0.25, 0.812], ["F", "2b", 0.75, 0.25, 0.5]], "relaxed_in": "r²SCAN", "starting_structure": "a calculated one from the Alexandria database"}, "ground_state": {"method": "r²SCAN", "program": "dft", "energy_above_hull_meV_per_atom": 44, "magnetic_order": "none"}, "notes_on_the_results": {"notes": ["The bands are r²SCAN's, corrected by a fit to HSE06's own levels at 44 k-points. Near the edges the fit misses a point that is left out of it by about 2 meV, on average.", "The bands have a gap of 0.76 eV, against a gap of 0.37 eV in r²SCAN with spin–orbit coupling. HSE06 was made self-consistent on a thin k-mesh, which can widen a narrow gap by about 0.05 eV.", "Within 0.3 eV of their top, the valence bands have maxima at Z (one valley). Valleys with a barrier of under 15 meV between them count as one. Where two bands cross, the interpolation can make the crossing look like a valley.", "The sums count the calculated bands' states within 1.2 eV of the band edges, with BoltzTraP2's limit on the Fermi function's argument (fd._FD_XMAX) set to 60. For the second set, our script finds the mean squared velocity at each energy in bins of 0.005 meV, on up to eight randomly shifted k-meshes.", "BoltzTraP2 interpolated the bands from 817 k-points that symmetry leaves distinct, and misses further points near the edges by about 1 meV. The crystal's lattice planes lie up to 9.2 Å apart, so each k-point near a band edge was put on a line of 16 across the zone, at right angles to those planes. As a check, the sums were repeated with lines of half as many, and with a Fourier series that is smoother from one line to the next, each time with other random shifts. That changes the given tables of Seebeck coefficients and conductivities by 3% or less, with a coefficient's size taken as at least 86 μV/K and at most 500. The values along an axis are null wherever it conducts under 2% as well as the best, since the fit's errors of a few meV can exceed the bands' own dispersion along it.", "The undoped crystal's own electrons and holes change the coefficient by 10 μV/K or more up to 10¹⁸ per cm³ at 900 K, and the second set's often at heavier doping and lower temperature too. Those values hang on the gap, and on giving electrons and holes the same relaxation time.", "The undoped values hang on the gap, and the coefficient above all on the assumption that electrons and holes have the same relaxation time. At 600 K they hold only for a perfect crystal, since a real one's defects can outnumber so few carriers. At 300 K so few carriers cross the gap that they aren't given.", "The values without an axis are for grains of all orientations side by side. It can conduct under 5% as well along c as it does at best, so the coefficient there is of little use, and a few carriers of the other sign can set it.", "The remaining notes are on the crystal's structure and ground state.", "Without spin–orbit coupling, a narrow gap in r²SCAN of a compound of Sb, Te, Hg or Tl can be too wide as well as too narrow."]}, "run_times": {"this_property": ["r²SCAN+SOC single point with band energies, 5 runs (8 atoms, 128 k-points): from 16 s (bands at 98 k-points) to 25 s (bands at 117 k-points) on 16 vCPUs (Intel Xeon), summing to 1.7 min.", "r²SCAN+SOC single point with band energies (8 atoms, 128 k-points, bands at 10 k-points): 23 s on 4 vCPUs (Intel Xeon).", "Gaussian-process model of a hybrid's correction to the bands, 3 runs: 1 s each on 4 vCPUs (AMD EPYC), summing to 3 s.", "HSE06+SOC single point with band energies, 2 runs (8 atoms, 32 k-points, light settings): 63 s (bands at 15 k-points) and 1.8 min (bands at 19 k-points) on 16 vCPUs (Intel Xeon).", "r²SCAN+SOC single point with band energies, 3 runs (8 atoms, 128 k-points, bands at 146 k-points): 17 to 21 s each on 16 vCPUs (Intel Xeon), summing to 59 s.", "BoltzTraP2, band interpolation and Boltzmann transport, 3 runs (8 atoms, 6 bands): from 20 s to 38 s (both of those: 817 irreducible k-points) on 4 vCPUs (AMD EPYC), summing to 90 s.", "BoltzTraP2, band interpolation and search for valleys (8 atoms, 6 bands, 385 irreducible k-points): 13 s on 4 vCPUs (AMD EPYC).", "Together these used 97 vCPU-minutes."]}}